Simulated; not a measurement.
{"formula": "C16H12N3O4Re", "space_group": "P-1", "property": "electric field gradients and quadrupole couplings", "method": {"name": "r²SCAN+rVV10", "program": "dft", "known_error": "In our tests on 74 crystals, 83 quadrupole couplings of various elements lay typically 10% from the measured ones, and within 25% four times in five, though small ones can be far off."}, "notes": ["The gradients are for atoms at rest. Vzz is the tensor's principal value of largest size. A coupling is the size of eQVzz/h, for the isotope's tabulated quadrupole moment Q (Stone, IAEA, INDC(NDS)-0833, 2021). A site's number counts its element's sites in the structure's order. The gradients are calculated with harder PAW data than usual, which can change the gradients at elements other than Re by about a tenth.", "Spin–orbit coupling is left out, which can move the gradients at and beside Re. In our tests it moved some heavy elements' by next to nothing, and Bi's in Bi₂Se₃ by over half.", "Our tests had no ²H, and no ¹⁴N in a molecule. Where water or a CH₃, NH₃ or NH₄ group turns, a measured coupling is an average, and can be far smaller.", "The remaining notes are on the crystal's structure and ground state.", "In a crystal of molecules, the gap in r²SCAN+rVV10 was typically 35 to 45% narrower than by G₀W₀ in our tests."], "caution": "Some of these results are doubtful; see the notes after them.", "values": {"sites": {"N1": {"Vzz_1e21_V_per_m2": -5.23, "asymmetry": 0.05, "isotope": "14N", "quadrupole_coupling_size_MHz": 2.59, "highest_NQR_line_MHz": 1.97}, "N2": {"Vzz_1e21_V_per_m2": -5.08, "asymmetry": 0.03, "isotope": "14N", "quadrupole_coupling_size_MHz": 2.51, "highest_NQR_line_MHz": 1.9}, "N3": {"Vzz_1e21_V_per_m2": 6.3, "asymmetry": 0.74, "isotope": "14N", "quadrupole_coupling_size_MHz": 3.12, "highest_NQR_line_MHz": 2.91}, "H1": {"Vzz_1e21_V_per_m2": 2.56, "asymmetry": 0.02, "isotope": "2H", "quadrupole_coupling_size_MHz": 0.177, "highest_NQR_line_MHz": 0.133}, "H2": {"Vzz_1e21_V_per_m2": 2.73, "asymmetry": 0.07, "isotope": "2H", "quadrupole_coupling_size_MHz": 0.189, "highest_NQR_line_MHz": 0.145}, "H3": {"Vzz_1e21_V_per_m2": 2.56, "asymmetry": 0.04, "isotope": "2H", "quadrupole_coupling_size_MHz": 0.177, "highest_NQR_line_MHz": 0.135}, "H4": {"Vzz_1e21_V_per_m2": 2.81, "asymmetry": 0.06, "isotope": "2H", "quadrupole_coupling_size_MHz": 0.195, "highest_NQR_line_MHz": 0.149}, "H5": {"Vzz_1e21_V_per_m2": 2.79, "asymmetry": 0.06, "isotope": "2H", "quadrupole_coupling_size_MHz": 0.192, "highest_NQR_line_MHz": 0.147}, "H6": {"Vzz_1e21_V_per_m2": 2.63, "asymmetry": 0.09, "isotope": "2H", "quadrupole_coupling_size_MHz": 0.181, "highest_NQR_line_MHz": 0.14}, "H7": {"Vzz_1e21_V_per_m2": 2.74, "asymmetry": 0.07, "isotope": "2H", "quadrupole_coupling_size_MHz": 0.19, "highest_NQR_line_MHz": 0.146}, "H8": {"Vzz_1e21_V_per_m2": 2.79, "asymmetry": 0.05, "isotope": "2H", "quadrupole_coupling_size_MHz": 0.193, "highest_NQR_line_MHz": 0.147}, "H9": {"Vzz_1e21_V_per_m2": 2.65, "asymmetry": 0.08, "isotope": "2H", "quadrupole_coupling_size_MHz": 0.183, "highest_NQR_line_MHz": 0.141}, "H10": {"Vzz_1e21_V_per_m2": 2.74, "asymmetry": 0.03, "isotope": "2H", "quadrupole_coupling_size_MHz": 0.189, "highest_NQR_line_MHz": 0.143}, "H11": {"Vzz_1e21_V_per_m2": 2.77, "asymmetry": 0.03, "isotope": "2H", "quadrupole_coupling_size_MHz": 0.191, "highest_NQR_line_MHz": 0.145}, "H12": {"Vzz_1e21_V_per_m2": 2.73, "asymmetry": 0.03, "isotope": "2H", "quadrupole_coupling_size_MHz": 0.188, "highest_NQR_line_MHz": 0.143}, "Re": {"Vzz_1e21_V_per_m2": -10.9, "asymmetry": 0.59, "Vzz_axis": "towards a neighbouring C", "isotope": "187Re", "quadrupole_coupling_size_MHz": 513, "highest_NQR_line_MHz": 145}, "C1": {"Vzz_1e21_V_per_m2": 3.39, "asymmetry": 0.68}, "C2": {"Vzz_1e21_V_per_m2": 4.9, "asymmetry": 0.09}, "C3": {"Vzz_1e21_V_per_m2": 3.76, "asymmetry": 0.08}, "C4": {"Vzz_1e21_V_per_m2": 3.48, "asymmetry": 0.12}, "C5": {"Vzz_1e21_V_per_m2": 3.31, "asymmetry": 0.7}, "C6": {"Vzz_1e21_V_per_m2": -1.8, "asymmetry": 0.95}, "C7": {"Vzz_1e21_V_per_m2": 3.59, "asymmetry": 0.06}, "C8": {"Vzz_1e21_V_per_m2": 3.99, "asymmetry": 0.84}, "C9": {"Vzz_1e21_V_per_m2": 3.39, "asymmetry": 0.11}, "C10": {"Vzz_1e21_V_per_m2": 4.59, "asymmetry": 0.06}, "C11": {"Vzz_1e21_V_per_m2": 3.67, "asymmetry": 0.8}, "C12": {"Vzz_1e21_V_per_m2": 4.26, "asymmetry": 0.21}, "C13": {"Vzz_1e21_V_per_m2": -7.2, "asymmetry": 0.08}, "C14": {"Vzz_1e21_V_per_m2": -7.28, "asymmetry": 0.05}, "C15": {"Vzz_1e21_V_per_m2": 0.61, "asymmetry": 0.8}, "C16": {"Vzz_1e21_V_per_m2": -7.21, "asymmetry": 0.05}, "O1": {"Vzz_1e21_V_per_m2": -14.3, "asymmetry": 0.35, "isotope": "17O", "quadrupole_coupling_size_MHz": 8.83, "highest_NQR_line_MHz": 2.59}, "O2": {"Vzz_1e21_V_per_m2": -0.84, "asymmetry": 0.38, "isotope": "17O", "quadrupole_coupling_size_MHz": 0.517, "highest_NQR_line_MHz": 0.151}, "O3": {"Vzz_1e21_V_per_m2": -0.84, "asymmetry": 0.48, "isotope": "17O", "quadrupole_coupling_size_MHz": 0.519, "highest_NQR_line_MHz": 0.149}, "O4": {"Vzz_1e21_V_per_m2": -1.1, "asymmetry": 0.13, "isotope": "17O", "quadrupole_coupling_size_MHz": 0.682, "highest_NQR_line_MHz": 0.204}}}, "structure": {"cell": {"a": 8.547, "b": 8.637, "c": 11.38, "alpha": 78.57, "beta": 90.15, "gamma": 69.31}, "sites": [["N", "2i", 0.1366, 0.5046, 0.1802], ["N", "2i", 0.1851, 0.3132, 0.4213], ["N", "2i", 0.2452, 0.1736, 0.2342], ["H", "2i", 0.0107, 0.8067, 0.7739], ["H", "2i", 0.0677, 0.1079, 0.9885], ["H", "2i", 0.1144, 0.8074, 0.357], ["H", "2i", 0.1135, 0.2808, 0.7119], ["H", "2i", 0.1459, 0.8107, 0.5756], ["H", "2i", 0.2057, 0.7136, 0.1267], ["H", "2i", 0.2355, 0.5258, 0.879], ["H", "2i", 0.2934, 0.2288, 0.9896], ["H", "2i", 0.3, 0.3585, 0.5634], ["H", "2i", 0.4532, 0.094, 0.7226], ["H", "2i", 0.4926, 0.8179, 0.1622], ["H", "2i", 0.4783, 0.9837, 0.8728], ["Re", "2i", 0.3667, 0.3297, 0.2873], ["C", "2i", 0.0157, 0.4383, 0.1793], ["C", "2i", 0.0331, 0.7696, 0.4204], ["C", "2i", 0.0473, 0.2356, 0.9405], ["C", "2i", 0.0502, 0.7725, 0.5413], ["C", "2i", 0.0624, 0.2672, 0.3826], ["C", "2i", 0.0683, 0.2587, 0.2513], ["C", "2i", 0.0936, 0.2788, 0.6185], ["C", "2i", 0.1062, 0.6646, 0.1214], ["C", "2i", 0.1414, 0.4684, 0.8795], ["C", "2i", 0.1727, 0.3033, 0.9411], ["C", "2i", 0.1991, 0.3211, 0.537], ["C", "2i", 0.2895, 0.0211, 0.2055], ["C", "2i", 0.4261, 0.5018, 0.3385], ["C", "2i", 0.4557, 0.8367, 0.6042], ["C", "2i", 0.4741, 0.9351, 0.1916], ["C", "2i", 0.4895, 0.6768, 0.8409], ["O", "2i", 0.1887, 0.9517, 0.1886], ["O", "2i", 0.3514, 0.9351, 0.5343], ["O", "2i", 0.4028, 0.6866, 0.9197], ["O", "2i", 0.4589, 0.6068, 0.3707]], "relaxed_in": "r²SCAN+rVV10", "starting_structure": "a measured one from the Crystallography Open Database"}, "ground_state": {"method": "r²SCAN+rVV10", "program": "dft", "energy_above_hull_meV_per_atom": 202, "magnetic_order": "none"}, "notes_on_the_results": {"notes": ["By Löwdin's projections, Re's d orbitals hold 5.79 electrons, and dxy + dx²−y² − (dxz + dyz)/2 − dz² is +0.03, with z along the axis of Vzz. These counts move charge from anions to cations, so they compare only between sites with like neighbours, and to about 0.03 electron. A positive imbalance makes Vzz more positive, but uneven p orbitals, which aren't counted, often outweigh it.", "Where the asymmetry is near 1, Vzz's sign and axis say little."]}, "run_times": {"this_property": ["r²SCAN+rVV10 single point with electric field gradients (72 atoms, 60 k-points, 800 eV cutoff): 82 s on 16 vCPUs (AMD EPYC).", "r²SCAN+rVV10 single point (72 atoms, 60 k-points): 35 s on 16 vCPUs (AMD EPYC).", "Together these used 31 vCPU-minutes."]}}